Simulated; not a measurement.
{"material": "C2/m CoGe(100) on Fm-3m Cu(110)", "family": "joints between two conductors", "design": {"substrate": "Cu", "film": "CoGe", "fit": 1}, "method": "One abrupt interface between two stoichiometric slabs in vacuum, at 0 K, with the film strained to the substrate. Indices are on the axes of each space group's standard setting. Each crystal was relaxed beforehand in r²SCAN+rVV10 in VASP. The learned potential PET-MAD ranked its faces and endings, and with D3 chose the arrangement, and but for magnetic metals and some other magnets set the film's thinning and inner displacements and each slab's far face, which DFT holds as they are. r²SCAN+rVV10 in our DFT code (PAW, 480 eV, dipole correction) relaxed up to 6 Å on each side of the interface, and the same atoms of each slab alone, for up to three pairs of endings. The values are those of the pair with the highest work of separation less the cost of its two cuts, which is the potential's less what the bare slabs gain in DFT.", "check_against_measurements": {"summary": "The works were compared with published values for 30 pairs. The 6 pairs of solid elements, whose values rest on estimated surface energies, were 0.27 J/m² off (root mean square), but the 24 of a metal on a carbide, nitride or boride, mostly measured as liquid drops and then raised by 28% (the median by which the solid metals' calculated surface energies exceed their liquids' measured surface tensions), were 1.3 J/m² too high on average, and their differences hardly beat predicting none (1.15 against 1.26 J/m²). The work functions of 41 faces, nearly all of elements, were 0.31 eV off, and 0.11 eV too low on average. Works between other compounds, and the distance, are unchecked. About a fifth of the library was added after this comparison: most of its magnets, ordered alloys and semimetals, every crystal of over 24 atoms, and those with Pr, Nd or a noble gas.", "properties": {"work of separation": {"bar": "missed, with an error in a change of 1.18 J/m², against a bar of 0.45 and 1.44 for predicting no change", "least_change_taken_as_resolved": "1.45 J/m²"}, "contact potential": {"bar": "missed, with an error in a change of 0.41 eV, against a bar of 0.30 and 0.82 for predicting no change", "least_change_taken_as_resolved": "0.45 eV"}}}, "warnings": ["Nothing tests how far the two crystals would react in time, or whether this interface could be grown. Other faces, endings or oxygen contents can give very different values."], "substrate": {"formula": "Cu", "space_group": "Fm-3m", "lattice_lengths_A": [3.569, 3.569, 3.569], "face": "(110)", "cells_in_the_ending": 1, "outer_planes_before_relaxing": "Cu, Cu at 1.3 Å, Cu at 2.5 Å", "bare_work_function_eV": 4.56}, "film": {"formula": "CoGe", "space_group": "C2/m", "lattice_lengths_A": [11.555, 3.704, 4.861], "face": "(100)", "cells_in_the_ending": 1, "outer_planes_before_relaxing": "CoGe, CoGe at 1.4 Å, Ge at 2.8 Å", "on_the_relaxed_bare_face": "each element's outermost atom lies at a depth of 0.0 Å for Ge and 0.3 Å for Co", "note": "The lattice lengths are the unstrained crystal's, and the bare levels the strained film's.", "bare_work_function_eV": 4.71}, "fit": "1 cell of CoGe(100) on 2 of Cu(110), with [010] along [001], in 18.0 Å² and 44 atoms; the film is strained by +3.8% and −3.6% in the plane and +0.4% along its normal", "values": {"work_of_separation_J_per_m2": 3.72, "shortest_distance_across_A": 2.51, "contact_potential_eV": 0.16}, "standard_errors": {}, "definitions": {"work_of_separation_J_per_m2": "The energy to part the interface into two relaxed slabs, with the film still strained.", "shortest_distance_across_A": "The shortest distance between an atom of the substrate and one of the film.", "contact_potential_eV": "The film's work function less the substrate's, on the bare faces that join."}, "search": ["the learned potential PET-MAD, with D3's dispersion, relaxed 32 placings of 2 pairs of endings, and has a work of separation of 4.00 J/m² for this one", "CoGe ends, before relaxing and in one cell of its face, in CoGe, CoGe at 1.4 Å, Ge at 2.8 Å"], "other_endings": ["in the same DFT with CoGe ending in Ge, Co₂ at 0.8 Å, Ge at 1.6 Å, CoGe at 3.0 Å, which ranks 0.48 J/m² behind: contact potential +0.11 eV and work of separation 3.24 J/m², with a bare work function of 4.66 eV for CoGe and Ge–Cu nearest across (its joined cell's furthest atom, of Cu, moved 0.14 Å)"], "bonding": "shortest distance across 2.51 Å (Co–Cu, the film's atom first); contacts within 1.17 times their covalent radii and 0.7 Å of both atoms' shortest: Co–Cu 33.3 per nm² at 2.51–2.61 Å, Ge–Cu 33.3 per nm² at 2.52–2.75 Å", "structure": {"cell_A": [[0.0, 3.569, 0.0], [-5.048, 0.0, 0.0], [0.0, 0.0, 40.96]], "symbols": "Cu Cu Cu Cu Cu Cu Cu Cu Cu Cu Cu Cu Cu Cu Cu Cu Cu Cu Cu Cu Ge Co Co Ge Ge Co Co Ge Ge Co Co Ge Ge Co Co Ge Ge Co Co Ge Ge Co Co Ge", "substrate_atoms": 20, "positions_from_the_learned_potential_A": [[-1.26, 1.78, 6.5], [-2.52, 3.57, 7.64], [-1.26, 1.78, 8.93], [-2.52, 3.57, 10.17], [-1.26, 1.78, 11.41], [-2.53, 0.0, 12.66], [-1.27, 1.79, 13.89], [-2.53, 0.0, 15.16], [-1.27, 1.79, 16.38], [-2.56, 0.0, 17.67], [-3.78, 1.78, 6.5], [-5.04, 3.57, 7.64], [-3.78, 1.78, 8.93], [-5.05, 3.57, 10.17], [-3.79, 1.78, 11.41], [-0.0, 0.0, 12.65], [-3.79, 1.79, 13.9], [-0.01, 0.0, 15.14], [-3.8, 1.79, 16.4], [-5.03, 0.0, 17.64], [-1.65, 1.78, 34.46], [-2.87, 3.57, 33.75], [-0.39, 3.57, 33.83], [-4.18, 1.78, 33.11], [-1.62, 3.57, 31.75], [-4.15, 3.57, 31.56], [-0.66, 1.78, 30.41], [-3.18, 1.78, 30.22], [-0.61, 3.57, 28.95], [-1.89, 1.78, 28.15], [-4.42, 1.78, 28.15], [-3.17, 0.0, 27.35], [-0.61, 1.78, 26.07], [-3.14, 1.78, 25.89], [-4.7, 0.0, 24.69], [-2.18, 0.0, 24.51], [-4.67, 1.79, 23.23], [-0.9, 0.0, 22.42], [-3.42, 0.0, 22.45], [-2.18, 1.79, 21.68], [-4.65, 3.57, 20.37], [-2.24, 0.0, 20.18], [-3.86, 1.79, 19.0], [-1.28, 1.79, 18.9]], "relaxed_positions_A": [[-1.26, 1.78, 6.5], [-2.52, 3.57, 7.64], [-1.26, 1.78, 8.93], [-2.52, 3.57, 10.17], [-1.26, 1.78, 11.41], [-2.53, 0.0, 12.67], [-1.26, 1.79, 13.91], [-2.52, 0.0, 15.19], [-1.26, 1.79, 16.43], [-2.55, 0.0, 17.7], [-3.78, 1.78, 6.5], [-5.04, 3.57, 7.64], [-3.78, 1.78, 8.93], [-5.05, 3.57, 10.17], [-3.79, 1.78, 11.41], [0.0, 0.0, 12.67], [-3.78, 1.79, 13.93], [-0.0, 0.0, 15.18], [-3.78, 1.79, 16.46], [-5.02, 0.0, 17.68], [-1.66, 1.78, 34.5], [-2.88, 3.57, 33.8], [-0.4, 3.57, 33.87], [-4.2, 1.78, 33.15], [-1.63, 3.57, 31.8], [-4.16, 3.57, 31.6], [-0.67, 1.78, 30.46], [-3.19, 1.78, 30.27], [-0.63, 3.57, 28.99], [-1.9, 1.79, 28.19], [-4.43, 1.78, 28.19], [-3.18, 0.0, 27.39], [-0.62, 1.78, 26.11], [-3.15, 1.78, 25.93], [-4.71, 0.0, 24.73], [-2.19, 0.0, 24.55], [-4.69, 1.79, 23.27], [-0.92, 0.0, 22.45], [-3.44, 0.0, 22.49], [-2.2, 1.79, 21.72], [-4.67, 3.57, 20.41], [-2.26, 0.0, 20.2], [-3.86, 1.79, 19.07], [-1.28, 1.79, 18.96]], "largest_force_eV_per_A": 0.015}, "run_times": ["structure search with the learned potential PET-MAD and D3 (44 atoms): 110 s on 16 vCPUs (AMD EPYC).", "r²SCAN+rVV10 relaxation of a slab in our DFT code, 5 runs (20 to 44 atoms): 35 to 284 s each on 16 vCPUs (AMD EPYC, Intel Xeon).", "r²SCAN+rVV10 single point of a slab in our DFT code, 5 runs (20 to 44 atoms): 22 to 176 s each on 16 vCPUs (AMD EPYC, Intel Xeon)."]}